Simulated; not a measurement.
{"series": "Mn adatoms at a close-packed step of metals' bcc (110) faces", "what_changes": "the substrate's metal", "about": "These values are gathered from the members' own records, and the series may have further members that aren't given here. A pair of members is compared in the methods that have both. The methods disagree on it if two put it in opposite orders, each by more than any stated margin, and it's otherwise too close to tell if one is within that margin. Signs are counted likewise. A percentage is null where the mean size is within the margin. Agreement between methods doesn't show that they're right.", "quantities": [{"quantity": "barrier for hopping along the step's foot, in eV", "methods_and_checks": ["Plane-wave PAW in the DFT code. Sites and paths were searched on a learned potential that was corrected to each member's first method, and were converged in every semilocal one, while any hybrid's values are single points. The steps lie only four to six rows apart, and wider terraces weren't tried. That, the slab's thinness and its k-mesh can each move a small value by a large part of itself. A barrier for hopping is the highest saddle on the lowest route that was found from the adatom's lowest site to a copy of it, less that site's energy. Against 5 measured barriers along steps, r²SCAN+rVV10's median error is 35% (0.27 eV), and against 10 measured Ehrlich–Schwoebel barriers it is 0.15 eV (120% of their mean size), with 0.68 eV the worst. PBEsol's are 39% and 136%, and RPBE's 30% and 98%. Always guessing the median measured value would err by 18% and 0.05 eV (44%), so both miss our marks. It was noticed afterwards that one measured descent probably counts from a trap at the step's brink. Counted so, r²SCAN+rVV10's median error falls to 0.10 eV (85%), which still misses. Real steps have kinks, at which descent can be easier."], "members": [{"member": "V(110)", "note": "Its own record lists a doubt.", "PBEsol": 0.259, "RPBE": 0.214}, {"member": "Fe(110)", "note": "Its own record lists a doubt.", "RPBE": 0.134, "r²SCAN+rVV10": 0.135}, {"member": "Nb(110)", "note": "Its own record lists a doubt, and the adatom is only metastable on the surface.", "PBEsol": 0.363, "r²SCAN+rVV10": 0.251, "RPBE": 0.285}, {"member": "Mo(110)", "note": "Its own record lists a doubt.", "r²SCAN+rVV10": 0.376, "PBEsol": 0.427, "RPBE": 0.365}, {"member": "Ta(110)", "note": "Its own record lists a doubt.", "PBEsol": 0.441, "r²SCAN+rVV10": 0.295, "RPBE": 0.339}, {"member": "W(110)", "note": "Its own record lists a doubt.", "r²SCAN+rVV10": 0.439, "PBEsol": 0.498, "RPBE": 0.426}]}, {"quantity": "Ehrlich–Schwoebel barrier, by a hop, in eV", "methods_and_checks": ["Plane-wave PAW in the DFT code. Sites and paths were searched on a learned potential that was corrected to each member's first method, and were converged in every semilocal one, while any hybrid's values are single points. The steps lie only four to six rows apart, and wider terraces weren't tried. That, the slab's thinness and its k-mesh can each move a small value by a large part of itself. An Ehrlich–Schwoebel barrier is the descent's saddle less that of the terrace's hop. Against 5 measured barriers along steps, r²SCAN+rVV10's median error is 35% (0.27 eV), and against 10 measured Ehrlich–Schwoebel barriers it is 0.15 eV (120% of their mean size), with 0.68 eV the worst. PBEsol's are 39% and 136%, and RPBE's 30% and 98%. Always guessing the median measured value would err by 18% and 0.05 eV (44%), so both miss our marks. It was noticed afterwards that one measured descent probably counts from a trap at the step's brink. Counted so, r²SCAN+rVV10's median error falls to 0.10 eV (85%), which still misses. Real steps have kinks, at which descent can be easier."], "members": [{"member": "V(110)", "note": "Its own record lists a doubt.", "PBEsol": 0.995, "RPBE": 0.868}, {"member": "Fe(110)", "note": "Its own record lists a doubt.", "RPBE": 0.754, "r²SCAN+rVV10": 0.943}, {"member": "Nb(110)", "note": "Its own record lists a doubt, and the adatom is only metastable on the surface.", "PBEsol": 0.704, "RPBE": 0.579}, {"member": "Mo(110)", "note": "Its own record lists a doubt.", "r²SCAN+rVV10": 0.712, "PBEsol": 0.767, "RPBE": 0.633}, {"member": "Ta(110)", "note": "Its own record lists a doubt.", "PBEsol": 0.716, "RPBE": 0.561}, {"member": "W(110)", "note": "Its own record lists a doubt.", "r²SCAN+rVV10": 0.65, "PBEsol": 0.745, "RPBE": 0.599}]}, {"quantity": "Ehrlich–Schwoebel barrier, by exchange, in eV", "methods_and_checks": ["Plane-wave PAW in the DFT code. Sites and paths were searched on a learned potential that was corrected to each member's first method, and were converged in every semilocal one, while any hybrid's values are single points. The steps lie only four to six rows apart, and wider terraces weren't tried. That, the slab's thinness and its k-mesh can each move a small value by a large part of itself. An Ehrlich–Schwoebel barrier is the descent's saddle less that of the terrace's hop. Against 5 measured barriers along steps, r²SCAN+rVV10's median error is 35% (0.27 eV), and against 10 measured Ehrlich–Schwoebel barriers it is 0.15 eV (120% of their mean size), with 0.68 eV the worst. PBEsol's are 39% and 136%, and RPBE's 30% and 98%. Always guessing the median measured value would err by 18% and 0.05 eV (44%), so both miss our marks. It was noticed afterwards that one measured descent probably counts from a trap at the step's brink. Counted so, r²SCAN+rVV10's median error falls to 0.10 eV (85%), which still misses. Real steps have kinks, at which descent can be easier."], "members": [{"member": "V(110)", "note": "Its own record lists a doubt.", "PBEsol": -0.043, "RPBE": 0.394}, {"member": "Fe(110)", "note": "Its own record lists a doubt.", "RPBE": 0.363, "r²SCAN+rVV10": 0.502}, {"member": "Nb(110)", "note": "Its own record lists a doubt, and the adatom is only metastable on the surface.", "PBEsol": 0.032, "RPBE": 0.424}, {"member": "Mo(110)", "note": "Its own record lists a doubt.", "r²SCAN+rVV10": 1.128, "PBEsol": 0.7, "RPBE": 0.933}, {"member": "Ta(110)", "note": "Its own record lists a doubt.", "PBEsol": 0.116, "RPBE": 0.437}]}, {"quantity": "energy at the step's foot, from the terrace, in eV", "methods_and_checks": ["Plane-wave PAW in the DFT code. Sites and paths were searched on a learned potential that was corrected to each member's first method, and were converged in every semilocal one, while any hybrid's values are single points. The steps lie only four to six rows apart, and wider terraces weren't tried. That, the slab's thinness and its k-mesh can each move a small value by a large part of itself. It is negative where the step's foot binds the adatom more strongly than the terrace does. It wasn't checked against measurements."], "members": [{"member": "V(110)", "note": "Its own record lists a doubt.", "PBEsol": -0.797, "r²SCAN+rVV10": -0.321, "RPBE": -0.437}, {"member": "Fe(110)", "note": "Its own record lists a doubt.", "RPBE": -0.438, "r²SCAN+rVV10": -0.221}, {"member": "Nb(110)", "note": "Its own record lists a doubt, and the adatom is only metastable on the surface.", "PBEsol": -0.805, "RPBE": -0.616}, {"member": "Mo(110)", "note": "Its own record lists a doubt.", "r²SCAN+rVV10": -0.666, "PBEsol": -0.707, "RPBE": -0.57}, {"member": "Ta(110)", "note": "Its own record lists a doubt."}, {"member": "W(110)", "note": "Its own record lists a doubt.", "r²SCAN+rVV10": -0.563, "PBEsol": -0.581, "RPBE": -0.447}]}, {"quantity": "adsorption energy at the step's foot, in eV", "methods_and_checks": ["Plane-wave PAW in the DFT code. Sites and paths were searched on a learned potential that was corrected to each member's first method, and were converged in every semilocal one, while any hybrid's values are single points. The steps lie only four to six rows apart, and wider terraces weren't tried. That, the slab's thinness and its k-mesh can each move a small value by a large part of itself. An adsorption energy is from the clean slab and the free atom, and is negative where the atom binds. Against 26 measured adsorption energies of metal atoms, nearly all on metals, r²SCAN+rVV10's median error is 26% (0.53 eV; always guessing the measured median gives 15%), and it binds too strongly in 21. That misses our mark of 10%."], "members": [{"member": "V(110)", "note": "Its own record lists a doubt.", "PBEsol": -4.447, "r²SCAN+rVV10": -3.654, "RPBE": -3.347}, {"member": "Fe(110)", "note": "Its own record lists a doubt.", "RPBE": -3.308, "r²SCAN+rVV10": -3.545}, {"member": "Nb(110)", "note": "Its own record lists a doubt, and the adatom is only metastable on the surface.", "PBEsol": -4.117, "r²SCAN+rVV10": -3.65, "RPBE": -3.169}, {"member": "Mo(110)", "note": "Its own record lists a doubt.", "r²SCAN+rVV10": -3.914, "PBEsol": -4.35, "RPBE": -3.36}, {"member": "Ta(110)", "note": "Its own record lists a doubt.", "PBEsol": -4.414, "r²SCAN+rVV10": -3.921, "RPBE": -3.422}, {"member": "W(110)", "note": "Its own record lists a doubt.", "r²SCAN+rVV10": -4.099, "PBEsol": -4.56, "RPBE": -3.545}], "agreement": {"margin": 0.02, "all methods": {"on_each_member's_sign": {"agree": 6, "disagree": 0}, "on_each_pair's_order": {"agree": 10, "disagree": 3, "too_close_to_tell": 2}}, "RPBE against r²SCAN+rVV10": {"on_each_member's_sign": {"agree": 6, "disagree": 0}, "on_each_pair's_order": {"agree": 11, "disagree": 1, "too_close_to_tell": 3}, "mean_difference": 0.439, "mean_absolute_difference_as_percent_of_the_mean_size": 11.6, "mean_absolute_difference_in_changes_between_members_as_percent_of_their_mean_size": 61.0}, "PBEsol against r²SCAN+rVV10": {"on_each_member's_sign": {"agree": 5, "disagree": 0}, "on_each_pair's_order": {"agree": 6, "disagree": 2, "too_close_to_tell": 2}, "mean_difference": -0.53, "mean_absolute_difference_as_percent_of_the_mean_size": 13.8, "mean_absolute_difference_in_changes_between_members_as_percent_of_their_mean_size": 64.0}}}]}